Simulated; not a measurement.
{"formula": "C6H6Cl2KNO3S", "space_group": "P2_1/c", "property": "effective masses", "method": {"name": "r²SCAN+rVV10 without spin–orbit coupling or phonons, as the bare bands' conductivity masses, averaged over each edge's carriers at 300 K", "program": "The DFT code and BoltzTraP2 26.3.1"}, "notes": ["The layers lie in the bc plane.", "A carrier's mass is the harmonic mean over directions.", "The distance to the next band is the least at one k-point, among the states within 0.1 eV of the edge.", "A density-of-states mass gives the effective density of states at 300 K, and can lie under the conductivity mass where a band isn't parabolic.", "Values are capped at 50 mₑ. A heavier mass is only rough, and the interpolation's noise can make it far too light.", "Coordinates of k are in the reciprocal axes of the conventional cell.", "The remaining notes are on the crystal's structure and ground state.", "The gap in r²SCAN+rVV10 is typically 20 to 30% too narrow, by our tests."], "caution": "Some of these results are doubtful; see the notes after them.", "structure": {"cell": {"a": 15.338, "b": 9.75, "c": 6.674, "beta": 100.08}, "sites": [["K", "4e", 0.0615, 0.1112, 0.3766], ["C", "4e", 0.2687, 0.055, 0.8824], ["C", "4e", 0.3046, 0.5595, 0.3019], ["C", "4e", 0.3149, 0.1779, 0.9104], ["C", "4e", 0.3881, 0.551, 0.2501], ["C", "4e", 0.3989, 0.1867, 0.8603], ["C", "4e", 0.4347, 0.0719, 0.7824], ["O", "4e", 0.0516, 0.7001, 0.8651], ["O", "4e", 0.0995, 0.0045, 0.7707], ["O", "4e", 0.1476, 0.1701, 0.0486], ["N", "4e", 0.1631, 0.5903, 0.5964], ["H", "4e", 0.0786, 0.6653, 0.7533], ["H", "4e", 0.0981, 0.7568, 0.9427], ["H", "4e", 0.2683, 0.6554, 0.2826], ["H", "4e", 0.2856, 0.2662, 0.971], ["H", "4e", 0.4174, 0.6395, 0.1901], ["H", "4e", 0.4358, 0.2182, 0.3818], ["S", "4e", 0.1629, 0.0404, 0.9518], ["Cl", "4e", 0.2407, 0.5647, 0.8216], ["Cl", "4e", 0.4586, 0.5804, 0.7703]], "relaxed_in": "r²SCAN+rVV10", "starting_structure": "a measured one from the Crystallography Open Database"}, "values": {"electron_mass_mₑ": 3.5, "electron_masses_by_direction_mₑ": {"along c": 2.0, "along b": 2.9, "normal to the bc plane": "over 50"}, "electron_mass_within_layers_mₑ": 2.4, "electron_density_of_states_mass_mₑ": 3.1, "effective_density_of_conduction_states_at_300_K_per_cm3": 1.4e+20, "conduction_bottom_at": "Γ", "distance_to_the_next_conduction_band_eV": 0.07, "hole_mass_mₑ": 45, "hole_masses_by_direction_mₑ": {"along c": 22, "normal to the bc plane": "over 50", "along b": "over 50"}, "hole_mass_within_layers_mₑ": 41, "hole_density_of_states_mass_mₑ": 18, "effective_density_of_valence_states_at_300_K_per_cm3": 1.9e+21, "valence_top_at": "zone-boundary point k = (0.5, 0, −0.5)", "distance_to_the_next_valence_band_eV": 0.0}, "ground_state": {"method": "r²SCAN+rVV10", "program": "dft", "energy_above_hull_meV_per_atom": 356, "magnetic_order": "none"}, "notes_on_the_results": {"notes": ["Electrons, whose edge lies at Γ: 1.96 mₑ along c, 2.92 along b and 94 normal to the bc plane, with a harmonic mean of 3.48. Within the layers the mass runs from 1.96 mₑ along c to 2.92 along b, with a harmonic mean of 2.35. Their density-of-states mass, with all bands and valleys, is 3.13 mₑ. At the edge's own wavevector, the next band lies 0.26 eV higher. Among the states within 0.1 eV of the edge, that vertical distance falls to about 0.07 eV.", "Holes, whose edge lies at the zone-boundary point k = (0.5, 0, −0.5): 21.7 mₑ along c, 56 normal to the bc plane and 360 along b, with a harmonic mean of 44.9. Within the layers the mass runs from 21.7 mₑ along c to 360 along b, with a harmonic mean of 40.9, or 30.2 with the heavier counted as 50. Their density-of-states mass, with all bands and valleys, is 18.2 mₑ. Two bands meet at the edge, to within 5 meV.", "The remaining notes are on the crystal's structure and ground state.", "Its volume ends 6% smaller than in the measured structure from which it began. The calculation leaves out thermal and zero-point expansion."], "on_the_method": {"known_error": "We have no test on bands as narrow as its electrons' and holes', whose masses depend strongly on the functional, and whose real carriers often hop as small polarons."}}, "run_times": {"this_property": ["r²SCAN+rVV10 single point with band energies, 6 runs (80 atoms, 12 k-points): from 14 s (bands at 1 k-point) to 2.1 min (bands at 142 k-points) on 16 vCPUs, summing to 7.2 min.", "BoltzTraP2, band interpolation and Boltzmann transport (80 atoms, 8 bands, 169 irreducible k-points): 3 s on 4 vCPUs (AMD EPYC).", "Together these used 1.9 vCPU-hours."]}}